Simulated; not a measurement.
{"formula": "BaLaAgS3", "space_group": "Cmcm", "property": "Seebeck coefficient against doping and temperature", "of": {"carriers": "holes"}, "method": {"name": "Boltzmann equation at a constant relaxation time, on HSE06's bands with spin–orbit coupling, as our own script fitted them to its levels and r²SCAN's", "program": "The DFT code and BoltzTraP2 26.3.1", "known_error": "In our only tests with gaps over 1 eV in r²SCAN, on three oxides and TiCoSb, whose gaps reach 2.2 eV, it fell short of all 14 measured coefficients, typically by a third. Our checks add no k-points between the lines that a note describes, so a value can occasionally be off by several times what they show, above all where many bands cross near an edge, as in a supercell."}, "notes": ["Each mass is that of one parabolic band with as many holes and the same conductivity or Seebeck coefficient.", "The values without an axis are for grains of all orientations side by side.", "While one sign of carrier conducts, the coefficient depends on how the relaxation time changes with energy, and not on its length. The second set of values has scattering in proportion to the density of states, which in doped crystals missed measurements by more, nearly always falling short, and sometimes had the wrong sign.", "Doping only moves the Fermi level in the static crystal's bands, which is crude at 10²¹ per cm³. Phonon drag and polarons are left out, and whether the crystal can be so doped or so heated isn't calculated.", "The remaining notes are on the crystal's structure and ground state.", "r²SCAN+rVV10 puts Cu's and Ag's filled d levels too high, so such a compound's gap is typically 0.6 to 1.1 eV too narrow, and can close."], "caution": "Some of these results are doubtful; see the notes after them.", "structure": {"cell": {"a": 4.239, "b": 13.673, "c": 10.716}, "sites": [["Ag", "4c", 0, 0.4719, 0.25], ["Ba", "4c", 0, 0.7474, 0.25], ["La", "4a", 0, 0, 0], ["S", "4c", 0, 0.0796, 0.25], ["S", "8f", 0, 0.3615, 0.0614]], "relaxed_in": "r²SCAN+rVV10", "starting_structure": "a calculated one from the Open Quantum Materials Database"}, "values": {"net_doping_per_cm3": [1e+18, 1e+19, 1e+20, 1e+21], "seebeck_coefficient_microvolt_per_K": {"300 K": [553, 361, 197, 68], "600 K": [683, 485, 293, 126], "900 K": [745, 547, 350, 169]}, "seebeck_coefficient_with_scattering_by_density_of_states_microvolt_per_K": {"300 K": [431, 240, 97, 32], "600 K": [575, 378, 196, 63], "900 K": [652, 454, 261, 96]}, "seebeck_coefficient_by_axis_microvolt_per_K": {"a": {"300 K": [538, 347, 193, 73], "600 K": [682, 485, 294, 127], "900 K": [745, 547, 351, 169]}, "b": {"300 K": [564, 370, 201, 73], "600 K": [687, 490, 297, 124], "900 K": [741, 543, 346, 159]}, "c": {"300 K": [566, 372, 199, 45], "600 K": [677, 479, 286, 125], "900 K": [751, 553, 357, 186]}}, "conductivity_over_relaxation_time_1e18_per_ohm_m_s": {"300 K": [0.024, 0.23, 2.2, 19], "600 K": [0.02, 0.2, 1.9, 17], "900 K": [0.017, 0.17, 1.6, 14]}, "conductivity_over_relaxation_time_by_axis_1e18_per_ohm_m_s": {"a": {"300 K": [0.031, 0.3, 2.6, 23], "600 K": [0.024, 0.24, 2.4, 21], "900 K": [0.02, 0.2, 2.0, 18]}, "b": {"300 K": [0.026, 0.26, 2.5, 23], "600 K": [0.023, 0.23, 2.3, 20], "900 K": [0.019, 0.19, 1.9, 17]}, "c": {"300 K": [0.015, 0.15, 1.4, 11], "600 K": [0.012, 0.12, 1.2, 9.6], "900 K": [0.01, 0.1, 1.0, 8.8]}}, "fermi_level_below_the_valence_band_top_eV": {"300 K": [-0.09, -0.03, 0.04, 0.17], "600 K": [-0.26, -0.14, -0.01, 0.15], "900 K": [-0.46, -0.28, -0.1, 0.11]}, "conductivity_mass_in_electron_masses": {"300 K": [1.2, 1.2, 1.3, 1.5], "600 K": [1.4, 1.4, 1.4, 1.7], "900 K": [1.7, 1.7, 1.7, 2.0]}, "seebeck_mass_in_electron_masses": {"300 K": [1.6, 1.6, 2.0, 2.3], "600 K": [2.2, 2.2, 2.2, 2.4], "900 K": [2.3, 2.3, 2.4, 2.4]}, "highest_power_factor_over_relaxation_time_1e10_W_per_m_K2_s": {"300 K": 11, "600 K": 27, "900 K": 41}, "doping_at_that_power_factor_per_cm3": {"300 K": 4e+20, "600 K": 7e+20, "900 K": 1e+21}, "seebeck_coefficient_at_that_power_factor_microvolt_per_K": {"300 K": 121, "600 K": 150, "900 K": 169}, "gap_of_these_bands_eV": 2.65}, "ground_state": {"method": "r²SCAN+rVV10", "program": "dft", "energy_above_hull_meV_per_atom": 0, "magnetic_order": "none"}, "notes_on_the_results": {"notes": ["The bands are r²SCAN's, corrected by a fit to HSE06's own levels at 37 k-points. Near the edges the fit misses a point that is left out of it by about 8 meV, on average.", "The bands have a gap of 2.65 eV, against a gap of 2.17 eV in r²SCAN with spin–orbit coupling. HSE06 places f bands only roughly, so these results would be unreliable if the narrow f bands of La lay near a band edge, which this calculation doesn't tell.", "Within 0.3 eV of their top, the valence bands have maxima at Γ (one valley), at Γ (one valley, 0.05 eV lower) and at Γ (one valley, 0.08 eV lower).", "The sums count the calculated bands' states within 1.2 eV of the band edges, with BoltzTraP2's limit on the Fermi function's argument (fd._FD_XMAX) set to 60. For the second set, our script finds the mean squared velocity at each energy in bins of 0.005 meV, on up to eight randomly shifted k-meshes.", "BoltzTraP2 interpolated the bands from 388 k-points that symmetry leaves distinct, and misses further points near the edges by about 1 meV. The crystal's lattice planes lie up to 10.7 Å apart, so each k-point near a band edge was put on a line of 12 across the zone, at right angles to those planes. As a check, the sums were repeated with lines of half as many, and with a Fourier series that is smoother from one line to the next, each time with other random shifts. That changes the given tables of Seebeck coefficients and conductivities by 2% or less, with a coefficient's size taken as at least 86 μV/K and at most 500.", "The highest power factor is sought among the dopings of 10¹⁷ to 10²¹ per cm³ that give the coefficient the carriers' own sign, and leave the Fermi level within 0.5 eV of the gap. At 900 K it is still rising at one of those limits."]}, "run_times": {"this_property": ["r²SCAN single point, 2 runs (12 atoms): 19 s (48 k-points) and 38 s (144 k-points) on 4 vCPUs (AMD EPYC).", "r²SCAN single point with band energies, 3 runs (12 atoms, 48 k-points): from 21 s (bands at 8 k-points) to 39 s (bands at 52 k-points) on 4 vCPUs (AMD EPYC), summing to 83 s.", "r²SCAN+SOC single point with band energies, 6 runs (12 atoms, 48 k-points): from 9 s (bands at 6 k-points) to 38 s (bands at 105 k-points) on 16 vCPUs, summing to 2.2 min.", "Gaussian-process model of a hybrid's correction to the bands, 3 runs: 2 s each on 4 vCPUs (AMD EPYC), summing to 6 s.", "HSE06+SOC single point with band energies, 2 runs (12 atoms, 12 k-points, light settings): 71 s (bands at 13 k-points) and 93 s (bands at 18 k-points) on 16 vCPUs (AMD EPYC).", "r²SCAN+SOC single point with band energies, 2 runs (12 atoms, 48 k-points, bands at 114 k-points): 1.8 min each on 16 vCPUs (Intel Xeon).", "BoltzTraP2, band interpolation and Boltzmann transport, 3 runs (12 atoms, 13 bands): from 19 s (388 irreducible k-points) to 32 s (283 irreducible k-points) on 4 vCPUs (Intel Xeon), summing to 75 s.", "BoltzTraP2, band interpolation and search for valleys (12 atoms, 13 bands, 166 irreducible k-points): 3 s on 4 vCPUs (Intel Xeon).", "Together these used 2.5 vCPU-hours."]}}